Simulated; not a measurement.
{"material": "amorphous Sc₀.₆Ca₀.₄O₁.₃ on 4H-SiC", "family": "amorphous insulators on GaN and silicon carbide", "design": {"channel": "4H-SiC", "host": "Sc", "guest": "Ca", "share": 0.4, "nitrogen": 0}, "what": "one periodic stack of amorphous Sc₀.₆Ca₀.₄O₁.₃ and 4H-SiC(0001), with two interfaces", "formula": "Ca17Sc26C120H24O68Si120", "method": "Quenched from the melt with the learned potential PET-MAD, and partly relaxed in r²SCAN with the channel's inner planes held. The barriers use this stack's line-up, HSE06 edges for the channel, and dielectric-dependent PBE0 edges for the vibrating glass. The channel is two mirrored halves, whose backs are capped with hydrogen and face each other across a gap.", "check_against_measurements": {"summary": "Barriers for holes were compared with 18 photoemission values from three groups, mostly of simple oxides on GaN. A change of insulator within one group's values was 0.63 eV off, against 1.03 eV for predicting no change, but among the metal oxides alone it was hardly better than predicting no change. Barriers for electrons failed the same check (1.6 eV off, no better than no change), and oxynitrides, the interface's own dipole and the other properties are unchecked.", "properties": {"barrier for holes": {"bar": "missed, with an error in a change of 0.63 eV, where 0.5 was allowed and predicting no change gives 1.03", "least_change_taken_as_resolved": "0.65 eV"}}, "failed": {"barrier for electrons": "an error in a change of 1.63 eV, against a bar of 0.50 and 1.60 for predicting no change"}}, "caveats": ["The hybrid's gaps of these glasses can miss those of real films by about 2 eV either way. Silica's is 9.9 eV against a measured 8.9 (Afanas'ev and Stesmans, 2000), and MgO's barriers on GaN are 2.3 eV for holes and 0.1 for electrons, against a measured 1.2 and 2.8 (Supardan and colleagues, 2019)."], "caution": "Some of these results are doubtful; see the notes after them.", "quench_ps": 13.8, "barriers_ev": {"electrons": 0.683, "holes": 1.834}, "r2scan_gap_at_one_k_point_ev": 1.406, "largest_force_left_ev_angstrom": 0.231, "structure_from_learned_potential": {"lattice_angstrom": [[9.228, 5.328, 0.0], [-9.228, 5.328, 0.0], [0.0, 0.0, 46.759]], "sites_fractional": [["Si", 0.0017, 0.5023, 0.5839], ["Si", 0.1659, 0.8349, 0.5875], ["Si", 0.9964, 0.0036, 0.5874], ["Si", 0.1722, 0.3366, 0.5857], ["Si", 0.3355, 0.6644, 0.5875], ["Si", 0.3289, 0.1641, 0.5871], ["Si", 0.5032, 0.5011, 0.587], ["Si", 0.6644, 0.8392, 0.5881], ["Si", 0.4954, 0.9998, 0.5852], ["Si", 0.6694, 0.3353, 0.5863], ["Si", 0.8355, 0.6742, 0.5863], ["Si", 0.8304, 0.169, 0.5863], ["C", 0.1697, 0.6691, 0.5733], ["C", 0.3299, 0.9997, 0.5722], ["C", 0.1649, 0.1671, 0.5726], ["C", 0.3369, 0.5018, 0.5721], ["C", 0.4978, 0.8329, 0.5728], ["C", 0.5003, 0.3325, 0.5734], ["C", 0.6675, 0.6717, 0.5736], ["C", 0.8309, 0.0025, 0.5729], ["C", 0.6653, 0.1682, 0.5722], ["C", 0.834, 0.5043, 0.5726], ["C", 0.0012, 0.838, 0.573], ["C", 0.0009, 0.334, 0.5729], ["Si", 0.1675, 0.6673, 0.5326], ["Si", 0.3323, 0.9999, 0.5324], ["Si", 0.1663, 0.1663, 0.5326], ["Si", 0.3344, 0.5005, 0.5323], ["Si", 0.4996, 0.8327, 0.5326], ["Si", 0.4997, 0.3328, 0.5328], ["Si", 0.6666, 0.668, 0.5329], ["Si", 0.8327, 0.0001, 0.5327], ["Si", 0.6661, 0.1667, 0.5322], ["Si", 0.8336, 0.5008, 0.5321], ["Si", 0.0004, 0.8347, 0.5327], ["Si", 0.0002, 0.3333, 0.5323], ["C", 0.1667, 0.5, 0.5189], ["C", 0.3333, 0.8333, 0.5189], ["C", 0.1667, 1.0, 0.5189], ["C", 0.3333, 0.3333, 0.5189], ["C", 0.5, 0.6667, 0.5189], ["C", 0.5, 0.1667, 0.5189], ["C", 0.6667, 0.5, 0.5189], ["C", 0.8333, 0.8333, 0.5189], ["C", 0.6667, 1.0, 0.5189], ["C", 0.8333, 0.3333, 0.5189], ["C", 0.0, 0.6667, 0.5189], ["C", 0.0, 0.1667, 0.5189], ["Si", 0.1667, 0.5, 0.4784], ["Si", 0.3333, 0.8333, 0.4784], ["Si", 0.1667, 1.0, 0.4784], ["Si", 0.3333, 0.3333, 0.4784], ["Si", 0.5, 0.6667, 0.4784], ["Si", 0.5, 0.1667, 0.4784], ["Si", 0.6667, 0.5, 0.4784], ["Si", 0.8333, 0.8333, 0.4784], ["Si", 0.6667, 1.0, 0.4784], ["Si", 0.8333, 0.3333, 0.4784], ["Si", 0.0, 0.6667, 0.4784], ["Si", 0.0, 0.1667, 0.4784], ["C", 0.1667, 0.6667, 0.4649], ["C", 0.3333, 0.0, 0.4649], ["C", 0.1667, 0.1667, 0.4649], ["C", 0.3333, 0.5, 0.4649], ["C", 0.5, 0.8333, 0.4649], ["C", 0.5, 0.3333, 0.4649], ["C", 0.6667, 0.6667, 0.4649], ["C", 0.8333, 0.0, 0.4649], ["C", 0.6667, 0.1667, 0.4649], ["C", 0.8333, 0.5, 0.4649], ["C", 0.0, 0.8333, 0.4649], ["C", 0.0, 0.3333, 0.4649], ["Si", 0.1667, 0.6667, 0.4245], ["Si", 0.3333, 0.0, 0.4245], ["Si", 0.1667, 0.1667, 0.4245], ["Si", 0.3333, 0.5, 0.4245], ["Si", 0.5, 0.8333, 0.4245], ["Si", 0.5, 0.3333, 0.4245], ["Si", 0.6667, 0.6667, 0.4245], ["Si", 0.8333, 0.0, 0.4245], ["Si", 0.6667, 0.1667, 0.4245], ["Si", 0.8333, 0.5, 0.4245], ["Si", 0.0, 0.8333, 0.4245], ["Si", 0.0, 0.3333, 0.4245], ["C", 1.0, 0.5, 0.4112], ["C", 0.1667, 0.8333, 0.4112], ["C", 0.0, 0.0, 0.4112], ["C", 0.1667, 0.3333, 0.4112], ["C", 0.3333, 0.6667, 0.4112], ["C", 0.3333, 0.1667, 0.4112], ["C", 0.5, 0.5, 0.4112], ["C", 0.6667, 0.8333, 0.4112], ["C", 0.5, 1.0, 0.4112], ["C", 0.6667, 0.3333, 0.4112], ["C", 0.8333, 0.6667, 0.4112], ["C", 0.8333, 0.1667, 0.4112], ["Si", 1.0, 0.5, 0.3707], ["Si", 0.1667, 0.8333, 0.3707], ["Si", 0.0, 0.0, 0.3707], ["Si", 0.1667, 0.3333, 0.3707], ["Si", 0.3333, 0.6667, 0.3707], ["Si", 0.3333, 0.1667, 0.3707], ["Si", 0.5, 0.5, 0.3707], ["Si", 0.6667, 0.8333, 0.3707], ["Si", 0.5, 1.0, 0.3707], ["Si", 0.6667, 0.3333, 0.3707], ["Si", 0.8333, 0.6667, 0.3707], ["Si", 0.8333, 0.1667, 0.3707], ["C", 0.1667, 0.6667, 0.3572], ["C", 0.3333, 0.0, 0.3572], ["C", 0.1667, 0.1667, 0.3572], ["C", 0.3333, 0.5, 0.3572], ["C", 0.5, 0.8333, 0.3572], ["C", 0.5, 0.3333, 0.3572], ["C", 0.6667, 0.6667, 0.3572], ["C", 0.8333, 0.0, 0.3572], ["C", 0.6667, 0.1667, 0.3572], ["C", 0.8333, 0.5, 0.3572], ["C", 0.0, 0.8333, 0.3572], ["C", 0.0, 0.3333, 0.3572], ["H", 0.1667, 0.6667, 0.3343], ["H", 0.3333, 0.0, 0.3343], ["H", 0.1667, 0.1667, 0.3343], ["H", 0.3333, 0.5, 0.3343], ["H", 0.5, 0.8333, 0.3343], ["H", 0.5, 0.3333, 0.3343], ["H", 0.6667, 0.6667, 0.3343], ["H", 0.8333, 0.0, 0.3343], ["H", 0.6667, 0.1667, 0.3343], ["H", 0.8333, 0.5, 0.3343], ["H", 0.0, 0.8333, 0.3343], ["H", 0.0, 0.3333, 0.3343], ["Si", 0.0079, 0.5033, 0.9982], ["Si", 0.164, 0.8389, 0.999], ["Si", 0.9972, 0.0018, 0.0005], ["Si", 0.1618, 0.3326, 0.9993], ["Si", 0.3334, 0.6685, 0.0076], ["Si", 0.3313, 0.1686, 0.9996], ["Si", 0.5014, 0.5038, 0.999], ["Si", 0.6688, 0.8373, 0.9992], ["Si", 0.4959, 0.001, 0.9977], ["Si", 0.6632, 0.3324, 0.9991], ["Si", 0.8321, 0.6664, 0.0001], ["Si", 0.8285, 0.171, 0.9987], ["C", 0.1681, 0.6728, 0.0133], ["C", 0.3316, 0.002, 0.0128], ["C", 0.1658, 0.1686, 0.0135], ["C", 0.3315, 0.4997, 0.0132], ["C", 0.5009, 0.8364, 0.0128], ["C", 0.498, 0.3357, 0.013], ["C", 0.6661, 0.6689, 0.0133], ["C", 0.8315, 0.0038, 0.0133], ["C", 0.6608, 0.1652, 0.013], ["C", 0.8357, 0.4998, 0.0122], ["C", 0.9979, 0.8342, 0.0135], ["C", 0.9992, 0.3352, 0.0132], ["Si", 0.166, 0.6677, 0.0544], ["Si", 0.3334, 0.0011, 0.0534], ["Si", 0.1663, 0.1669, 0.0537], ["Si", 0.3329, 0.4989, 0.0544], ["Si", 0.5011, 0.835, 0.0543], ["Si", 0.4999, 0.3336, 0.0534], ["Si", 0.667, 0.667, 0.0536], ["Si", 0.8332, 0.0009, 0.0535], ["Si", 0.6654, 0.1664, 0.0533], ["Si", 0.8336, 0.4992, 0.0531], ["Si", 0.9997, 0.8336, 0.0538], ["Si", 0.9991, 0.3331, 0.0534], ["C", 0.1667, 0.5, 0.0672], ["C", 0.3333, 0.8333, 0.0672], ["C", 0.1667, 1.0, 0.0672], ["C", 0.3333, 0.3333, 0.0672], ["C", 0.5, 0.6667, 0.0672], ["C", 0.5, 0.1667, 0.0672], ["C", 0.6667, 0.5, 0.0672], ["C", 0.8333, 0.8333, 0.0672], ["C", 0.6667, 1.0, 0.0672], ["C", 0.8333, 0.3333, 0.0672], ["C", 0.0, 0.6667, 0.0672], ["C", 0.0, 0.1667, 0.0672], ["Si", 0.1667, 0.5, 0.1077], ["Si", 0.3333, 0.8333, 0.1077], ["Si", 0.1667, 1.0, 0.1077], ["Si", 0.3333, 0.3333, 0.1077], ["Si", 0.5, 0.6667, 0.1077], ["Si", 0.5, 0.1667, 0.1077], ["Si", 0.6667, 0.5, 0.1077], ["Si", 0.8333, 0.8333, 0.1077], ["Si", 0.6667, 1.0, 0.1077], ["Si", 0.8333, 0.3333, 0.1077], ["Si", 0.0, 0.6667, 0.1077], ["Si", 0.0, 0.1667, 0.1077], ["C", 0.1667, 0.6667, 0.1212], ["C", 0.3333, 0.0, 0.1212], ["C", 0.1667, 0.1667, 0.1212], ["C", 0.3333, 0.5, 0.1212], ["C", 0.5, 0.8333, 0.1212], ["C", 0.5, 0.3333, 0.1212], ["C", 0.6667, 0.6667, 0.1212], ["C", 0.8333, 0.0, 0.1212], ["C", 0.6667, 0.1667, 0.1212], ["C", 0.8333, 0.5, 0.1212], ["C", 0.0, 0.8333, 0.1212], ["C", 0.0, 0.3333, 0.1212], ["Si", 0.1667, 0.6667, 0.1616], ["Si", 0.3333, 0.0, 0.1616], ["Si", 0.1667, 0.1667, 0.1616], ["Si", 0.3333, 0.5, 0.1616], ["Si", 0.5, 0.8333, 0.1616], ["Si", 0.5, 0.3333, 0.1616], ["Si", 0.6667, 0.6667, 0.1616], ["Si", 0.8333, 0.0, 0.1616], ["Si", 0.6667, 0.1667, 0.1616], ["Si", 0.8333, 0.5, 0.1616], ["Si", 0.0, 0.8333, 0.1616], ["Si", 0.0, 0.3333, 0.1616], ["C", 1.0, 0.5, 0.1749], ["C", 0.1667, 0.8333, 0.1749], ["C", 0.0, 0.0, 0.1749], ["C", 0.1667, 0.3333, 0.1749], ["C", 0.3333, 0.6667, 0.1749], ["C", 0.3333, 0.1667, 0.1749], ["C", 0.5, 0.5, 0.1749], ["C", 0.6667, 0.8333, 0.1749], ["C", 0.5, 1.0, 0.1749], ["C", 0.6667, 0.3333, 0.1749], ["C", 0.8333, 0.6667, 0.1749], ["C", 0.8333, 0.1667, 0.1749], ["Si", 1.0, 0.5, 0.2154], ["Si", 0.1667, 0.8333, 0.2154], ["Si", 0.0, 0.0, 0.2154], ["Si", 0.1667, 0.3333, 0.2154], ["Si", 0.3333, 0.6667, 0.2154], ["Si", 0.3333, 0.1667, 0.2154], ["Si", 0.5, 0.5, 0.2154], ["Si", 0.6667, 0.8333, 0.2154], ["Si", 0.5, 1.0, 0.2154], ["Si", 0.6667, 0.3333, 0.2154], ["Si", 0.8333, 0.6667, 0.2154], ["Si", 0.8333, 0.1667, 0.2154], ["C", 0.1667, 0.6667, 0.2289], ["C", 0.3333, 0.0, 0.2289], ["C", 0.1667, 0.1667, 0.2289], ["C", 0.3333, 0.5, 0.2289], ["C", 0.5, 0.8333, 0.2289], ["C", 0.5, 0.3333, 0.2289], ["C", 0.6667, 0.6667, 0.2289], ["C", 0.8333, 0.0, 0.2289], ["C", 0.6667, 0.1667, 0.2289], ["C", 0.8333, 0.5, 0.2289], ["C", 0.0, 0.8333, 0.2289], ["C", 0.0, 0.3333, 0.2289], ["H", 0.1667, 0.6667, 0.2518], ["H", 0.3333, 0.0, 0.2518], ["H", 0.1667, 0.1667, 0.2518], ["H", 0.3333, 0.5, 0.2518], ["H", 0.5, 0.8333, 0.2518], ["H", 0.5, 0.3333, 0.2518], ["H", 0.6667, 0.6667, 0.2518], ["H", 0.8333, 0.0, 0.2518], ["H", 0.6667, 0.1667, 0.2518], ["H", 0.8333, 0.5, 0.2518], ["H", 0.0, 0.8333, 0.2518], ["H", 0.0, 0.3333, 0.2518], ["O", 0.065, 0.3092, 0.726], ["O", 0.8246, 0.1822, 0.9646], ["Ca", 0.7363, 0.0022, 0.7767], ["Sc", 0.2347, 0.2855, 0.7071], ["Ca", 0.7661, 0.7851, 0.6575], ["O", 0.7924, 0.0477, 0.6766], ["Sc", 0.6773, 0.7454, 0.8232], ["O", 0.9986, 0.003, 0.9657], ["Sc", 0.8715, 0.5341, 0.8629], ["Ca", 0.847, 0.4908, 0.9419], ["Ca", 0.9711, 0.1599, 0.9376], ["Sc", 0.0521, 0.9642, 0.7207], ["O", 0.8757, 0.9655, 0.7383], ["O", 0.6956, 0.4927, 0.7334], ["O", 0.4872, 0.6134, 0.8532], ["O", 0.8531, 0.8797, 0.8009], ["O", 0.9912, 0.4623, 0.8439], ["Ca", 0.9572, 0.1094, 0.8368], ["O", 0.4063, 0.4689, 0.7299], ["O", 0.5576, 0.6707, 0.6873], ["O", 0.7641, 0.905, 0.8613], ["O", 0.4923, 0.5048, 0.9644], ["O", 0.055, 0.7421, 0.8704], ["O", 0.7595, 0.4871, 0.8993], ["Sc", 0.5631, 0.4974, 0.6993], ["O", 0.2391, 0.8139, 0.7876], ["Sc", 0.4248, 0.6707, 0.7213], ["O", 0.7341, 0.1687, 0.7347], ["O", 0.9866, 0.0077, 0.622], ["O", 0.3456, 0.244, 0.8016], ["O", 0.5235, 0.836, 0.7482], ["O", 0.654, 0.3282, 0.9646], ["O", 0.7707, 0.6511, 0.8533], ["O", 0.6908, 0.3469, 0.6211], ["Ca", 0.5044, 0.1705, 0.9331], ["O", 0.5762, 0.5658, 0.7958], ["O", 0.5063, 0.0424, 0.6734], ["Ca", 0.7819, 0.7281, 0.7626], ["O", 0.6416, 0.2807, 0.7853], ["O", 0.8239, 0.1742, 0.6211], ["O", 0.8259, 0.6632, 0.9651], ["O", 0.252, 0.1309, 0.7315], ["O", 0.5646, 0.8446, 0.8087], ["O", 0.1942, 0.323, 0.8531], ["Sc", 0.266, 0.8904, 0.8726], ["O", 0.4916, 0.9987, 0.6196], ["Sc", 0.1273, 0.9806, 0.9357], ["Sc", 0.3844, 0.7404, 0.7857], ["O", 0.16, 0.844, 0.9641], ["O", 0.04, 0.5243, 0.9643], ["Sc", 0.1199, 0.5168, 0.7019], ["O", 0.5049, 0.4987, 0.6215], ["Sc", 0.0894, 0.6667, 0.7607], ["O", 0.9063, 0.2086, 0.7999], ["O", 0.0708, 0.1087, 0.6882], ["O", 0.6621, 0.8569, 0.6229], ["O", 0.1649, 0.8306, 0.6221], ["Ca", 0.112, 0.3844, 0.7726], ["O", 0.0977, 0.0196, 0.855], ["O", 0.6009, 0.6736, 0.9068], ["Sc", 0.516, 0.2325, 0.8254], ["O", 0.9271, 0.8687, 0.915], ["Sc", 0.2632, 0.2133, 0.8749], ["Ca", 0.5001, 0.2353, 0.6506], ["O", 0.3254, 0.1679, 0.9638], ["Sc", 0.334, 0.3386, 0.9414], ["Ca", 0.1321, 0.9845, 0.6509], ["Sc", 0.6567, 0.028, 0.6463], ["Ca", 0.0073, 0.2048, 0.6507], ["Sc", 0.9026, 0.6271, 0.7031], ["O", 0.3628, 0.7747, 0.8854], ["O", 0.3167, 0.151, 0.6215], ["Ca", 0.5012, 0.0047, 0.7196], ["O", 0.1632, 0.1724, 0.9151], ["O", 0.4027, 0.3462, 0.6764], ["Ca", 0.318, 0.8097, 0.652], ["O", 0.9431, 0.4859, 0.7808], ["O", 0.994, 0.7698, 0.7421], ["Sc", 0.3917, 0.4393, 0.822], ["O", 0.0044, 0.5619, 0.6718], ["O", 0.184, 0.3456, 0.6202], ["O", 0.7352, 0.533, 0.6737], ["O", 0.3044, 0.7194, 0.6963], ["Sc", 0.8555, 0.523, 0.6419], ["O", 0.2903, 0.9777, 0.9113], ["O", 0.2367, 0.6065, 0.749], ["Sc", 0.5579, 0.7818, 0.8778], ["Sc", 0.7429, 0.7499, 0.9388], ["Sc", 0.7809, 0.367, 0.7505], ["Ca", 0.309, 0.7996, 0.9374], ["Sc", 0.9242, 0.8419, 0.8724], ["O", 0.4426, 0.3346, 0.9075], ["Sc", 0.3472, 0.4857, 0.6466], ["O", 0.2829, 0.5378, 0.8057], ["O", 0.7091, 0.3398, 0.8433], ["O", 0.3363, 0.6516, 0.6224], ["Sc", 0.589, 0.5012, 0.882], ["Sc", 0.8816, 0.1235, 0.7148], ["O", 0.4792, 0.9848, 0.9631], ["Ca", 0.2186, 0.5477, 0.8527], ["O", 0.8419, 0.6782, 0.6212], ["O", 0.4604, 0.3456, 0.8525], ["O", 0.9615, 0.5094, 0.7268], ["O", 0.9782, 0.824, 0.6853], ["Ca", 0.4796, 0.359, 0.7635], ["O", 0.3692, 0.0361, 0.8418], ["O", 0.166, 0.3316, 0.9644], ["Ca", 0.1924, 0.9894, 0.8083], ["O", 0.6688, 0.8405, 0.9646], ["O", 0.1899, 0.4153, 0.6761], ["Sc", 0.8465, 0.3484, 0.8133]]}, "structure_after_r2scan": {"lattice_angstrom": [[9.228, 5.328, 0.0], [-9.228, 5.328, 0.0], [0.0, 0.0, 46.759]], "sites_fractional": [["Si", 0.0023, 0.4997, 0.5776], ["Si", 0.1662, 0.8333, 0.5871], ["Si", 0.9966, 0.0009, 0.587], ["Si", 0.1725, 0.3372, 0.5868], ["Si", 0.3352, 0.6649, 0.5878], ["Si", 0.327, 0.1618, 0.5879], ["Si", 0.5012, 0.5013, 0.5882], ["Si", 0.6648, 0.8354, 0.5867], ["Si", 0.4976, 0.0002, 0.5852], ["Si", 0.6653, 0.3299, 0.5865], ["Si", 0.8377, 0.6707, 0.586], ["Si", 0.8281, 0.1642, 0.5868], ["C", 0.1692, 0.6673, 0.5729], ["C", 0.3307, 0.9987, 0.5725], ["C", 0.1647, 0.1673, 0.5732], ["C", 0.3365, 0.5018, 0.5728], ["C", 0.4976, 0.8321, 0.5729], ["C", 0.4986, 0.3323, 0.5745], ["C", 0.6683, 0.6679, 0.5739], ["C", 0.8311, 0.0005, 0.5727], ["C", 0.6661, 0.1671, 0.5721], ["C", 0.8333, 0.4997, 0.5727], ["C", 0.0014, 0.8356, 0.5729], ["C", 0.9996, 0.3309, 0.5733], ["Si", 0.1683, 0.6677, 0.5316], ["Si", 0.3324, 0.0001, 0.5326], ["Si", 0.1668, 0.1667, 0.5329], ["Si", 0.3349, 0.5005, 0.5327], ["Si", 0.4996, 0.8325, 0.5327], ["Si", 0.4988, 0.3323, 0.5333], ["Si", 0.6668, 0.6675, 0.533], ["Si", 0.8324, 0.9997, 0.5326], ["Si", 0.6659, 0.1661, 0.5322], ["Si", 0.8327, 0.4998, 0.5313], ["Si", 0.0004, 0.8348, 0.5326], ["Si", 0.9998, 0.3318, 0.5317], ["C", 0.1667, 0.5, 0.5189], ["C", 0.3333, 0.8333, 0.5189], ["C", 0.1667, 1.0, 0.5189], ["C", 0.3333, 0.3333, 0.5189], ["C", 0.5, 0.6667, 0.5189], ["C", 0.5, 0.1667, 0.5189], ["C", 0.6667, 0.5, 0.5189], ["C", 0.8333, 0.8333, 0.5189], ["C", 0.6667, 1.0, 0.5189], ["C", 0.8333, 0.3333, 0.5189], ["C", 0.0, 0.6667, 0.5189], ["C", 0.0, 0.1667, 0.5189], ["Si", 0.1667, 0.5, 0.4784], ["Si", 0.3333, 0.8333, 0.4784], ["Si", 0.1667, 1.0, 0.4784], ["Si", 0.3333, 0.3333, 0.4784], ["Si", 0.5, 0.6667, 0.4784], ["Si", 0.5, 0.1667, 0.4784], ["Si", 0.6667, 0.5, 0.4784], ["Si", 0.8333, 0.8333, 0.4784], ["Si", 0.6667, 1.0, 0.4784], ["Si", 0.8333, 0.3333, 0.4784], ["Si", 0.0, 0.6667, 0.4784], ["Si", 0.0, 0.1667, 0.4784], ["C", 0.1667, 0.6667, 0.4649], ["C", 0.3333, 0.0, 0.4649], ["C", 0.1667, 0.1667, 0.4649], ["C", 0.3333, 0.5, 0.4649], ["C", 0.5, 0.8333, 0.4649], ["C", 0.5, 0.3333, 0.4649], ["C", 0.6667, 0.6667, 0.4649], ["C", 0.8333, 0.0, 0.4649], ["C", 0.6667, 0.1667, 0.4649], ["C", 0.8333, 0.5, 0.4649], ["C", 0.0, 0.8333, 0.4649], ["C", 0.0, 0.3333, 0.4649], ["Si", 0.1667, 0.6667, 0.4245], ["Si", 0.3333, 0.0, 0.4245], ["Si", 0.1667, 0.1667, 0.4245], ["Si", 0.3333, 0.5, 0.4245], ["Si", 0.5, 0.8333, 0.4245], ["Si", 0.5, 0.3333, 0.4245], ["Si", 0.6667, 0.6667, 0.4245], ["Si", 0.8333, 0.0, 0.4245], ["Si", 0.6667, 0.1667, 0.4245], ["Si", 0.8333, 0.5, 0.4245], ["Si", 0.0, 0.8333, 0.4245], ["Si", 0.0, 0.3333, 0.4245], ["C", 1.0, 0.5, 0.4112], ["C", 0.1667, 0.8333, 0.4112], ["C", 0.0, 0.0, 0.4112], ["C", 0.1667, 0.3333, 0.4112], ["C", 0.3333, 0.6667, 0.4112], ["C", 0.3333, 0.1667, 0.4112], ["C", 0.5, 0.5, 0.4112], ["C", 0.6667, 0.8333, 0.4112], ["C", 0.5, 1.0, 0.4112], ["C", 0.6667, 0.3333, 0.4112], ["C", 0.8333, 0.6667, 0.4112], ["C", 0.8333, 0.1667, 0.4112], ["Si", 1.0, 0.5, 0.3707], ["Si", 0.1667, 0.8333, 0.3707], ["Si", 0.0, 0.0, 0.3707], ["Si", 0.1667, 0.3333, 0.3707], ["Si", 0.3333, 0.6667, 0.3707], ["Si", 0.3333, 0.1667, 0.3707], ["Si", 0.5, 0.5, 0.3707], ["Si", 0.6667, 0.8333, 0.3707], ["Si", 0.5, 1.0, 0.3707], ["Si", 0.6667, 0.3333, 0.3707], ["Si", 0.8333, 0.6667, 0.3707], ["Si", 0.8333, 0.1667, 0.3707], ["C", 0.1667, 0.6667, 0.3572], ["C", 0.3333, 0.0, 0.3572], ["C", 0.1667, 0.1667, 0.3572], ["C", 0.3333, 0.5, 0.3572], ["C", 0.5, 0.8333, 0.3572], ["C", 0.5, 0.3333, 0.3572], ["C", 0.6667, 0.6667, 0.3572], ["C", 0.8333, 0.0, 0.3572], ["C", 0.6667, 0.1667, 0.3572], ["C", 0.8333, 0.5, 0.3572], ["C", 0.0, 0.8333, 0.3572], ["C", 0.0, 0.3333, 0.3572], ["H", 0.1667, 0.6667, 0.3343], ["H", 0.3333, 0.0, 0.3343], ["H", 0.1667, 0.1667, 0.3343], ["H", 0.3333, 0.5, 0.3343], ["H", 0.5, 0.8333, 0.3343], ["H", 0.5, 0.3333, 0.3343], ["H", 0.6667, 0.6667, 0.3343], ["H", 0.8333, 0.0, 0.3343], ["H", 0.6667, 0.1667, 0.3343], ["H", 0.8333, 0.5, 0.3343], ["H", 0.0, 0.8333, 0.3343], ["H", 0.0, 0.3333, 0.3343], ["Si", 0.0072, 0.5009, 0.9986], ["Si", 0.1651, 0.8373, 0.9988], ["Si", 0.9974, 0.0006, 0.0], ["Si", 0.1627, 0.3319, 0.9998], ["Si", 0.3332, 0.667, 0.0081], ["Si", 0.3322, 0.1669, 0.9997], ["Si", 0.5014, 0.5026, 0.9993], ["Si", 0.6686, 0.8357, 0.9993], ["Si", 0.4969, 0.0006, 0.9978], ["Si", 0.6642, 0.3321, 0.9992], ["Si", 0.832, 0.665, 0.0005], ["Si", 0.8285, 0.1691, 0.9987], ["C", 0.1677, 0.6712, 0.0134], ["C", 0.3321, 0.0007, 0.0128], ["C", 0.1661, 0.167, 0.0133], ["C", 0.3318, 0.499, 0.0135], ["C", 0.5009, 0.8354, 0.0128], ["C", 0.4985, 0.3346, 0.013], ["C", 0.6662, 0.6679, 0.0134], ["C", 0.832, 0.0024, 0.0131], ["C", 0.6618, 0.1649, 0.013], ["C", 0.8357, 0.4991, 0.0125], ["C", 0.9986, 0.8335, 0.0132], ["C", 0.9991, 0.3333, 0.0133], ["Si", 0.166, 0.6676, 0.0545], ["Si", 0.3333, 0.0008, 0.0533], ["Si", 0.1661, 0.1664, 0.0535], ["Si", 0.3329, 0.4988, 0.0546], ["Si", 0.501, 0.8347, 0.0543], ["Si", 0.5, 0.3334, 0.0534], ["Si", 0.667, 0.6667, 0.0536], ["Si", 0.8334, 0.0005, 0.0533], ["Si", 0.6654, 0.1663, 0.0532], ["Si", 0.8336, 0.4989, 0.0531], ["Si", 1.0, 0.8337, 0.0535], ["Si", 0.999, 0.3325, 0.0534], ["C", 0.1667, 0.5, 0.0672], ["C", 0.3333, 0.8333, 0.0672], ["C", 0.1667, 1.0, 0.0672], ["C", 0.3333, 0.3333, 0.0672], ["C", 0.5, 0.6667, 0.0672], ["C", 0.5, 0.1667, 0.0672], ["C", 0.6667, 0.5, 0.0672], ["C", 0.8333, 0.8333, 0.0672], ["C", 0.6667, 1.0, 0.0672], ["C", 0.8333, 0.3333, 0.0672], ["C", 0.0, 0.6667, 0.0672], ["C", 0.0, 0.1667, 0.0672], ["Si", 0.1667, 0.5, 0.1077], ["Si", 0.3333, 0.8333, 0.1077], ["Si", 0.1667, 1.0, 0.1077], ["Si", 0.3333, 0.3333, 0.1077], ["Si", 0.5, 0.6667, 0.1077], ["Si", 0.5, 0.1667, 0.1077], ["Si", 0.6667, 0.5, 0.1077], ["Si", 0.8333, 0.8333, 0.1077], ["Si", 0.6667, 1.0, 0.1077], ["Si", 0.8333, 0.3333, 0.1077], ["Si", 0.0, 0.6667, 0.1077], ["Si", 0.0, 0.1667, 0.1077], ["C", 0.1667, 0.6667, 0.1212], ["C", 0.3333, 0.0, 0.1212], ["C", 0.1667, 0.1667, 0.1212], ["C", 0.3333, 0.5, 0.1212], ["C", 0.5, 0.8333, 0.1212], ["C", 0.5, 0.3333, 0.1212], ["C", 0.6667, 0.6667, 0.1212], ["C", 0.8333, 0.0, 0.1212], ["C", 0.6667, 0.1667, 0.1212], ["C", 0.8333, 0.5, 0.1212], ["C", 0.0, 0.8333, 0.1212], ["C", 0.0, 0.3333, 0.1212], ["Si", 0.1667, 0.6667, 0.1616], ["Si", 0.3333, 0.0, 0.1616], ["Si", 0.1667, 0.1667, 0.1616], ["Si", 0.3333, 0.5, 0.1616], ["Si", 0.5, 0.8333, 0.1616], ["Si", 0.5, 0.3333, 0.1616], ["Si", 0.6667, 0.6667, 0.1616], ["Si", 0.8333, 0.0, 0.1616], ["Si", 0.6667, 0.1667, 0.1616], ["Si", 0.8333, 0.5, 0.1616], ["Si", 0.0, 0.8333, 0.1616], ["Si", 0.0, 0.3333, 0.1616], ["C", 1.0, 0.5, 0.1749], ["C", 0.1667, 0.8333, 0.1749], ["C", 0.0, 0.0, 0.1749], ["C", 0.1667, 0.3333, 0.1749], ["C", 0.3333, 0.6667, 0.1749], ["C", 0.3333, 0.1667, 0.1749], ["C", 0.5, 0.5, 0.1749], ["C", 0.6667, 0.8333, 0.1749], ["C", 0.5, 1.0, 0.1749], ["C", 0.6667, 0.3333, 0.1749], ["C", 0.8333, 0.6667, 0.1749], ["C", 0.8333, 0.1667, 0.1749], ["Si", 1.0, 0.5, 0.2154], ["Si", 0.1667, 0.8333, 0.2154], ["Si", 0.0, 0.0, 0.2154], ["Si", 0.1667, 0.3333, 0.2154], ["Si", 0.3333, 0.6667, 0.2154], ["Si", 0.3333, 0.1667, 0.2154], ["Si", 0.5, 0.5, 0.2154], ["Si", 0.6667, 0.8333, 0.2154], ["Si", 0.5, 1.0, 0.2154], ["Si", 0.6667, 0.3333, 0.2154], ["Si", 0.8333, 0.6667, 0.2154], ["Si", 0.8333, 0.1667, 0.2154], ["C", 0.1667, 0.6667, 0.2289], ["C", 0.3333, 0.0, 0.2289], ["C", 0.1667, 0.1667, 0.2289], ["C", 0.3333, 0.5, 0.2289], ["C", 0.5, 0.8333, 0.2289], ["C", 0.5, 0.3333, 0.2289], ["C", 0.6667, 0.6667, 0.2289], ["C", 0.8333, 0.0, 0.2289], ["C", 0.6667, 0.1667, 0.2289], ["C", 0.8333, 0.5, 0.2289], ["C", 0.0, 0.8333, 0.2289], ["C", 0.0, 0.3333, 0.2289], ["H", 0.1667, 0.6667, 0.2518], ["H", 0.3333, 0.0, 0.2518], ["H", 0.1667, 0.1667, 0.2518], ["H", 0.3333, 0.5, 0.2518], ["H", 0.5, 0.8333, 0.2518], ["H", 0.5, 0.3333, 0.2518], ["H", 0.6667, 0.6667, 0.2518], ["H", 0.8333, 0.0, 0.2518], ["H", 0.6667, 0.1667, 0.2518], ["H", 0.8333, 0.5, 0.2518], ["H", 0.0, 0.8333, 0.2518], ["H", 0.0, 0.3333, 0.2518], ["O", 0.0785, 0.2644, 0.727], ["O", 0.8242, 0.1775, 0.9646], ["Ca", 0.7579, 0.9687, 0.7762], ["Sc", 0.2485, 0.2339, 0.7096], ["Ca", 0.7067, 0.7023, 0.6501], ["O", 0.7908, 0.0391, 0.6783], ["Sc", 0.6914, 0.7136, 0.8236], ["O", 0.9976, 0.0009, 0.965], ["Sc", 0.8747, 0.4966, 0.8636], ["Ca", 0.8523, 0.4934, 0.9418], ["Ca", 0.9803, 0.1708, 0.9384], ["Sc", 0.0687, 0.9164, 0.7219], ["O", 0.8788, 0.9073, 0.7371], ["O", 0.71, 0.4529, 0.7334], ["O", 0.4979, 0.5887, 0.8531], ["O", 0.8712, 0.8486, 0.8016], ["O", 0.0052, 0.4426, 0.8427], ["Ca", 0.9769, 0.06, 0.8346], ["O", 0.4209, 0.4292, 0.7303], ["O", 0.53, 0.5961, 0.6822], ["O", 0.7748, 0.8735, 0.86], ["O", 0.4897, 0.5024, 0.9647], ["O", 0.0569, 0.7052, 0.8742], ["O", 0.753, 0.4415, 0.8991], ["Sc", 0.5725, 0.4456, 0.7001], ["O", 0.265, 0.7796, 0.7822], ["Sc", 0.4261, 0.6184, 0.7184], ["O", 0.7626, 0.1315, 0.7378], ["O", 0.9861, 0.9986, 0.6216], ["O", 0.3658, 0.2214, 0.8014], ["O", 0.5346, 0.7905, 0.7438], ["O", 0.6585, 0.3312, 0.9647], ["O", 0.7785, 0.6155, 0.8538], ["O", 0.6839, 0.3383, 0.6215], ["Ca", 0.5171, 0.1736, 0.9329], ["O", 0.5942, 0.535, 0.7966], ["O", 0.4922, 0.9802, 0.6735], ["Ca", 0.7951, 0.6904, 0.7634], ["O", 0.6597, 0.2531, 0.7861], ["O", 0.8233, 0.1643, 0.6217], ["O", 0.8247, 0.6598, 0.9655], ["O", 0.2391, 0.0811, 0.7399], ["O", 0.5814, 0.8088, 0.8056], ["O", 0.2106, 0.2993, 0.8516], ["Sc", 0.2624, 0.8765, 0.8708], ["O", 0.5044, 0.0093, 0.6196], ["Sc", 0.1329, 0.978, 0.9359], ["Sc", 0.406, 0.7028, 0.7821], ["O", 0.1644, 0.8411, 0.9637], ["O", 0.0386, 0.519, 0.9647], ["Sc", 0.119, 0.4504, 0.7014], ["O", 0.5035, 0.513, 0.6232], ["Sc", 0.1033, 0.6213, 0.7592], ["O", 0.923, 0.171, 0.8009], ["O", 0.0685, 0.0573, 0.6907], ["O", 0.66, 0.8423, 0.6218], ["O", 0.1625, 0.8189, 0.6214], ["Ca", 0.1247, 0.3413, 0.7731], ["O", 0.1173, 0.9871, 0.8609], ["O", 0.6175, 0.6618, 0.9063], ["Sc", 0.5283, 0.2011, 0.8264], ["O", 0.9371, 0.8482, 0.9159], ["Sc", 0.2724, 0.1939, 0.8772], ["Ca", 0.4923, 0.1773, 0.6494], ["O", 0.3282, 0.1652, 0.9638], ["Sc", 0.3367, 0.3349, 0.9422], ["Ca", 0.1252, 0.9635, 0.6504], ["Sc", 0.6533, 0.9983, 0.6459], ["Ca", 0.0093, 0.1833, 0.65], ["Sc", 0.9285, 0.5957, 0.7025], ["O", 0.378, 0.7697, 0.8844], ["O", 0.3121, 0.1457, 0.6223], ["Ca", 0.5505, 0.9802, 0.7178], ["O", 0.1646, 0.1687, 0.9157], ["O", 0.4286, 0.2566, 0.6873], ["Ca", 0.2755, 0.777, 0.6576], ["O", 0.9632, 0.4419, 0.7801], ["O", 0.9998, 0.7215, 0.743], ["Sc", 0.4019, 0.4063, 0.8228], ["O", 0.9969, 0.4964, 0.6695], ["O", 0.1776, 0.3524, 0.6211], ["O", 0.7587, 0.5336, 0.6743], ["O", 0.2992, 0.6296, 0.6872], ["Sc", 0.8548, 0.4981, 0.6421], ["O", 0.2981, 0.9784, 0.9094], ["O", 0.2454, 0.56, 0.7446], ["Sc", 0.5666, 0.7625, 0.8768], ["Sc", 0.75, 0.7521, 0.9396], ["Sc", 0.7971, 0.3286, 0.7511], ["Ca", 0.3196, 0.8057, 0.9357], ["Sc", 0.9324, 0.8075, 0.8744], ["O", 0.4438, 0.3253, 0.9084], ["Sc", 0.3419, 0.5054, 0.6497], ["O", 0.2983, 0.5067, 0.8036], ["O", 0.7219, 0.2938, 0.8445], ["O", 0.3295, 0.6576, 0.6229], ["Sc", 0.5966, 0.4806, 0.8826], ["Sc", 0.9011, 0.0768, 0.7147], ["O", 0.4819, 0.9855, 0.9632], ["Ca", 0.2318, 0.5271, 0.8501], ["O", 0.8475, 0.6596, 0.6207], ["O", 0.4737, 0.3151, 0.8538], ["O", 0.9734, 0.469, 0.7258], ["O", 0.0727, 0.7941, 0.6869], ["Ca", 0.5075, 0.3393, 0.7652], ["O", 0.3737, 0.9985, 0.8366], ["O", 0.1704, 0.3323, 0.9648], ["Ca", 0.2372, 0.9718, 0.7956], ["O", 0.6659, 0.836, 0.9645], ["O", 0.2063, 0.3523, 0.6773], ["Sc", 0.8613, 0.3104, 0.8141]]}, "definitions": "The barrier for holes is the channel's valence edge less the insulator's, and that for electrons is the insulator's conduction edge less the channel's. By our own rule, the glass's valence edge passes over one filled level for every 20 anions, which in oxides usually puts it 0.2 to 0.7 eV under the highest, and with nitrogen can put it further. Its conduction edge passes over up to as many empty levels that are spread over fewer than ten atoms.", "notes_on_the_results": {"known_limit": "Against 12 measured cases on GaN and SiC, ten of this method's conduction edges were within about 0.8 eV, as often high as low. MgO's was about 3 eV too low, and that of an oxide of Al and Ti 1.5 eV too high. So a change in the barrier for electrons between insulators was no better than predicting none. "}, "run_times": ["r²SCAN and HSE06 on the channel's crystal (8 atoms): 8 s on 16 vCPUs (Intel Xeon).", "melt, quench and vibrations of the glass with PET-MAD, 6 runs (108 atoms): 1,747 to 2,456 s each on 4 vCPUs (AMD EPYC).", "r²SCAN relaxation of the glass in the DFT code, 6 runs (108 atoms): 150 to 743 s each on 16 vCPUs (AMD EPYC, Intel Xeon).", "levels of the glass in the DFT code, once with HSE06 and twice with dielectric-dependent PBE0, 6 runs (108 atoms): 341 to 473 s each on 16 vCPUs (AMD EPYC, Intel Xeon).", "melt and quench of the insulator on the channel with PET-MAD, 10 runs (279 atoms): 805 to 2,289 s each on 16 vCPUs (AMD EPYC, Intel Xeon).", "r²SCAN relaxation of the stack in the DFT code, 10 runs (375 atoms): 198 to 532 s each on 16 vCPUs (AMD EPYC, Intel Xeon)."]}